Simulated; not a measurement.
{"formula": "Ba2Ag5BiS6", "space_group": "C2/m", "property": "spin–orbit splittings at the band edges", "method": {"name": "r²SCAN with spin–orbit coupling", "program": "dft", "known_error": "In our tests on 11 semiconductors with no atom heavier than tellurium, r²SCAN's split-off energies were typically 5% under the measured ones (in Carrier and Wei, arXiv:cond-mat/0403409), while its gaps are usually too narrow, and its spin splittings have had only one test against measurement (Sakano et al., arXiv:1205.3005)."}, "notes": ["The bands, and so the gap, were made self-consistent with spin–orbit coupling, with no atom moved.", "The crystal has an inversion, which with time reversal keeps every level twofold, so no band's spins are split.", "Coordinates of k are in the reciprocal axes of the conventional cell.", "The remaining notes are on the crystal's structure and ground state.", "r²SCAN puts Cu's and Ag's filled d levels too high, so such a compound's gap is typically 0.6 to 1.1 eV too narrow, and can close.", "With spin–orbit coupling a gap in r²SCAN is usually too narrow, so it needn't be nearer the real one than the gap without."], "structure": {"cell": {"a": 13.857, "b": 4.235, "c": 11.358, "beta": 95.27}, "sites": [["Ag", "2a", 0, 0, 0], ["Ag", "4i", 0.018, 0, 0.2483], ["Ag", "4i", 0.3549, 0, 0.0381], ["Ba", "4i", 0.2535, 0, 0.7053], ["Bi", "2d", 0, 0.5, 0.5], ["S", "4i", 0.1305, 0, 0.4508], ["S", "4i", 0.1597, 0, 0.1002], ["S", "4i", 0.4131, 0, 0.2628]], "relaxed_in": "r²SCAN", "starting_structure": "a guess, made by putting other elements into another crystal's structure, and relaxing or resizing it with learned potentials"}, "values": {"r²SCAN_gap_without_the_coupling_eV": 1.51, "r²SCAN_gap_with_the_coupling_eV": 0.98, "valence_top_at": "Γ", "conduction_bottom_at": "zone-boundary point k = (1, 0, 0)", "valence_spin_splitting_meV": 0, "valence_spin_splitting_coefficient_α_eV_Å": 0, "conduction_spin_splitting_meV": 0, "conduction_spin_splitting_coefficient_α_eV_Å": 0}, "ground_state": {"method": "r²SCAN", "program": "dft", "energy_above_hull_meV_per_atom": 0, "magnetic_order": "none"}, "notes_on_the_results": {"notes": ["Without the coupling, neither edge is a threefold level that lies clear of the other bands, so no split-off energy is given."]}, "run_times": {"this_property": ["r²SCAN+SOC single point with band energies (14 atoms, 36 k-points, with a search for the band edges over many further k-points): 24 s on 16 vCPUs (AMD EPYC)."]}}